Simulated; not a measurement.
{"conductor": "WC (WC type)", "space_group": "P-6m2 (187)", "shape": "a free-standing (0001) film with both faces ending in W", "atoms_in_the_bare_cut's_repeat": "W5C4", "cover_on_the_upper_face": "N", "nominal_thickness_nm_at_r²SCAN's_lattice": 1.28, "series": ["The (0001) films of WC (WC type) with both faces ending in W, with N on the upper face", "Covers on the 1.28 nm (0001) film of WC (WC type) with both faces ending in W"], "about": "The ballistic conductance counts the channels that are open along the current, with the atoms at rest. It's the most that this perfect periodic structure could pass, with ideal contacts, and isn't a resistivity: a real line conducts far less once it's longer than a mean free path, and roughness can scatter its surface's states most.", "method": "Plane-wave PAW DFT in VASP, in r²SCAN, PBEsol, RPBE and PBEsol+SOC, at 450 eV, with the datasets C, N and W_sv, about 13 Å of vacuum and no dipole correction. The structure is r²SCAN's, and in PBEsol and RPBE it's scaled evenly to that method's own bulk volume, without being relaxed again. PBEsol+SOC adds spin–orbit coupling to PBEsol's converged potential, without further self-consistency. The self-consistent run, which gives the work function, has a Gaussian smearing of 0.06 eV, and k-points that span 60 Å or more. In its fixed potential we took the bands and their slopes at 774 k-points in r²SCAN, on a mesh that is 2 times as fine near the Fermi level. Our own script then continued each level linearly across its cell of that mesh, found the chemical potential at 300 K, and averaged the number of open channels over the electrons' energies. The bulk's values are calculated likewise, along the same direction. The nominal thickness is that of a layer that holds the conductor's atoms at the bulk's mean volume for an atom. The adsorption energy is over the bare film and half of a molecule of N2, at 0 K and with no zero-point energy, so a negative one binds. 1 fΩ m² is 10⁻¹⁵ Ω m², and one quantum is 77.5 µS.", "structure_found_by": "It's a flat cut through the crystal. It keeps r²SCAN's bulk lattice along its plane, in the shortest repeat. PBEsol relaxed all its atoms, both as cut and from a shaken start with no symmetry. The shaken one ended no lower, to within 5 meV, so r²SCAN then relaxed the other. Longer repeats and other packings weren't searched, so it needn't be the lowest form, and a real film might reconstruct or break up. One N atom in each 2 of those repeats was then set on the upper face at 6 places in turn, and the whole film was shaken and relaxed in PBEsol. Those ended up to 0.74 eV apart, and r²SCAN relaxed the lowest, in any symmetry that it nearly had and that cost it no energy. Other coverages, other orders and starts beneath the face weren't tried. The cover has one atom in every 2 repeats of the bare film, or 6.8 per nm². It's perfectly ordered, so it changes the bands but scatters nothing. Its atoms lie 2.9 Å apart, in rows that are 5.1 Å apart and run at 60° to [11-20] and 30° to [1-100]. r²SCAN's relaxation has 0.1 eV of smearing, and k-points that span 40 Å or more. With those it also tried a start with parallel moments and one with mixed signs. No moment of 0.1 μB stayed that lowers the cell by 3 meV, so the final runs start with no spin.", "tests": "Our sums gave free electrons' exact conductance within 1% in one, two and three dimensions, but they can miscount at a node or a small gap, usually upwards, unless the mesh there is very fine. Several metals' bulk conductances are within about 1% of those that a second code, our DFT code, gave by another method, and CoSi's and CuAl2's within 3%. A finer mesh moved most tested bulks' by at most about 1%. In seven films, of Cu, Ru, Mo, NiAl, MoP, CoSi and NbAs, a cutoff of 600 eV, 5 Å more vacuum, denser k-points or a finer mesh for the bands moved r²SCAN's conductance by at most 1.1%, its excess energy by 0.4% and its work function by 0.03 eV (0.7%). ", "lab_check": "The conductance hasn't been checked against measurements. The work functions missed our check, on 24 clean faces of ten elements, in films of 1.5 nm or more, against Derry, Kern and Worth's recommended values (as arXiv:1902.07811 quotes them). On average r²SCAN's were 0.28 eV (5.9%) off, PBEsol's 0.20 eV (4.2%) and RPBE's 0.41 eV (8.7%), mostly too low, where our mark was 5%. Their changes between faces were 38 to 43% off, against a mark of 35%, though about 89% had the right sign.", "results": {"r²SCAN": {"ballistic_conductance_along": {"[11-20]": {"in_quanta_of_2e2_over_h_per_nm_of_width": 7.39, "per_area_of_the_cross_section_per_fOhm_m2": 0.448, "the_bulk's_per_fOhm_m2": 0.264, "over_the_bulk's": 1.69, "over_the_bare_film's": 1.14, "quanta_with_the_chemical_potential_shifted_by_eV": {"-0.2": 7.96, "-0.1": 7.44, "+0.1": 6.44, "+0.2": 5.54}, "conductivity_over_the_bulk's_if_all_states_had_one_lifetime": 1.38}, "[1-100]": {"in_quanta_of_2e2_over_h_per_nm_of_width": 7.36, "per_area_of_the_cross_section_per_fOhm_m2": 0.446, "the_bulk's_per_fOhm_m2": 0.264, "over_the_bulk's": 1.69, "over_the_bare_film's": 1.13, "quanta_with_the_chemical_potential_shifted_by_eV": {"-0.2": 7.47, "-0.1": 7.15, "+0.1": 6.71, "+0.2": 5.49}, "conductivity_over_the_bulk's_if_all_states_had_one_lifetime": 1.35}}, "density_of_states_at_the_chemical_potential_per_eV_and_atom_of_the_conductor": 0.307, "the_bulk's_density_of_states": 0.135, "mean_of_the_two_faces'_work_functions_eV": 5.52, "adsorption_energy_eV_per_atom": -1.86}, "PBEsol": {"lengths_scaled_by": 0.9952, "ballistic_conductance_along": {"[11-20]": {"in_quanta_of_2e2_over_h_per_nm_of_width": 8.13, "per_area_of_the_cross_section_per_fOhm_m2": 0.495, "the_bulk's_per_fOhm_m2": 0.303, "over_the_bulk's": 1.63, "over_the_bare_film's": 1.16, "quanta_with_the_chemical_potential_shifted_by_eV": {"-0.2": 8.37, "-0.1": 8.22, "+0.1": 7.18, "+0.2": 6.39}, "conductivity_over_the_bulk's_if_all_states_had_one_lifetime": 1.38}, "[1-100]": {"in_quanta_of_2e2_over_h_per_nm_of_width": 8.18, "per_area_of_the_cross_section_per_fOhm_m2": 0.498, "the_bulk's_per_fOhm_m2": 0.303, "over_the_bulk's": 1.64, "over_the_bare_film's": 1.17, "quanta_with_the_chemical_potential_shifted_by_eV": {"-0.2": 7.95, "-0.1": 7.92, "+0.1": 7.33, "+0.2": 6.17}, "conductivity_over_the_bulk's_if_all_states_had_one_lifetime": 1.36}}, "density_of_states_at_the_chemical_potential_per_eV_and_atom_of_the_conductor": 0.298, "the_bulk's_density_of_states": 0.15, "mean_of_the_two_faces'_work_functions_eV": 5.49, "adsorption_energy_eV_per_atom": -1.98}, "RPBE": {"lengths_scaled_by": 1.0065, "ballistic_conductance_along": {"[11-20]": {"in_quanta_of_2e2_over_h_per_nm_of_width": 7.72, "per_area_of_the_cross_section_per_fOhm_m2": 0.465, "the_bulk's_per_fOhm_m2": 0.275, "over_the_bulk's": 1.69, "over_the_bare_film's": 1.16, "quanta_with_the_chemical_potential_shifted_by_eV": {"-0.2": 8.02, "-0.1": 7.6, "+0.1": 6.65, "+0.2": 5.87}, "conductivity_over_the_bulk's_if_all_states_had_one_lifetime": 1.41}, "[1-100]": {"in_quanta_of_2e2_over_h_per_nm_of_width": 7.65, "per_area_of_the_cross_section_per_fOhm_m2": 0.461, "the_bulk's_per_fOhm_m2": 0.275, "over_the_bulk's": 1.68, "over_the_bare_film's": 1.15, "quanta_with_the_chemical_potential_shifted_by_eV": {"-0.2": 7.45, "-0.1": 7.19, "+0.1": 6.85, "+0.2": 5.66}, "conductivity_over_the_bulk's_if_all_states_had_one_lifetime": 1.37}}, "density_of_states_at_the_chemical_potential_per_eV_and_atom_of_the_conductor": 0.324, "the_bulk's_density_of_states": 0.151, "mean_of_the_two_faces'_work_functions_eV": 5.28, "adsorption_energy_eV_per_atom": -1.43}, "PBEsol+SOC": {"lengths_scaled_by": 0.9952, "ballistic_conductance_along": {"[11-20]": {"in_quanta_of_2e2_over_h_per_nm_of_width": 7.66, "per_area_of_the_cross_section_per_fOhm_m2": 0.466, "the_bulk's_per_fOhm_m2": 0.298, "over_the_bulk's": 1.56, "over_the_bare_film's": 1.09, "quanta_with_the_chemical_potential_shifted_by_eV": {"-0.2": 8.1, "-0.1": 8.05, "+0.1": 6.85, "+0.2": 6.03}, "conductivity_over_the_bulk's_if_all_states_had_one_lifetime": 1.35}, "[1-100]": {"in_quanta_of_2e2_over_h_per_nm_of_width": 7.67, "per_area_of_the_cross_section_per_fOhm_m2": 0.467, "the_bulk's_per_fOhm_m2": 0.298, "over_the_bulk's": 1.57, "over_the_bare_film's": 1.09, "quanta_with_the_chemical_potential_shifted_by_eV": {"-0.2": 7.62, "-0.1": 7.83, "+0.1": 6.84, "+0.2": 5.85}, "conductivity_over_the_bulk's_if_all_states_had_one_lifetime": 1.33}}, "density_of_states_at_the_chemical_potential_per_eV_and_atom_of_the_conductor": 0.297, "the_bulk's_density_of_states": 0.156}}, "agreement_on_the_conductance_per_area": {"[11-20]": {"range_across_methods_as_percent_of_their_mean": 10, "it_is": "above the bulk's in every method"}, "[1-100]": {"range_across_methods_as_percent_of_their_mean": 11, "it_is": "above the bulk's in every method"}}, "inside_the_film": {"about": "In r²SCAN. The shares of the conductance along [11-20] weigh each state by its projections on the atoms' spheres, which favour d orbitals.", "layers": 9, "spacings_of_the_top_layers_in_the_bulk_and_here_A": [[1.42, 1.43], [1.42, 1.41], [1.42, 1.428]], "the_cover": {"atoms_per_nm2": 6.8, "height_over_the_conductor's_highest_atom_A": 1.11, "bonds_within_1.25_times_its_shortest_A": {"W": [1.95, 2.05, 2.05]}, "percent_of_the_conductance": 6.4}, "percent_of_the_conductance_by_layer_from_the_top": [["W2", 30.2], ["C2", 2.7], ["W2", 10.3], ["C2", 1.4], ["W2", 9.2], ["C2", 1.2], ["W2", 10.1], ["C2", 2.7], ["W2", 25.9]]}, "structure_in_r²SCAN": {"repeat_A": [[4.3746, 2.5256, 0.0], [-1.4582, 2.5256, 0.0]], "currents'_directions": {"[11-20]": [1.0, 0.0, 0.0], "[1-100]": [0.0, -1.0, 0.0]}, "atoms_A": [["W", -0.059, -0.005, 7.596], ["C", 1.399, 0.837, 8.952], ["W", -0.059, -0.005, 10.397], ["C", 1.398, 0.836, 11.809], ["W", -0.059, -0.005, 13.241], ["C", 1.399, 0.837, 14.656], ["W", -0.065, -0.009, 16.084], ["C", 1.401, 0.838, 17.484], ["W", -0.044, 0.004, 18.902], ["W", 1.399, 2.521, 7.596], ["C", 2.858, 3.363, 8.952], ["W", 1.399, 2.52, 10.397], ["C", 2.856, 3.362, 11.81], ["W", 1.399, 2.521, 13.24], ["C", 2.855, 3.361, 14.653], ["W", 1.404, 2.523, 16.081], ["C", 2.874, 3.372, 17.501], ["W", 1.391, 2.516, 18.942], ["N", 1.318, 0.79, 20.052]]}, "run_times": ["r²SCAN relaxation of a bulk crystal, in VASP, 4 runs (1 to 2 atoms): 13 to 41 s each on 16 vCPUs (AMD EPYC, Intel Xeon).", "r²SCAN bands of a bulk crystal, in VASP (2 atoms): 1,062 s on 16 vCPUs (AMD EPYC).", "PBEsol relaxation of a bulk crystal, in VASP, 4 runs (1 to 2 atoms): 5 to 50 s each on 16 vCPUs (AMD EPYC, Intel Xeon).", "PBEsol bands of a bulk crystal, in VASP (2 atoms): 257 s on 16 vCPUs (AMD EPYC).", "RPBE relaxation of a bulk crystal, in VASP, 4 runs (1 to 2 atoms): 10 to 38 s each on 16 vCPUs (AMD EPYC, Intel Xeon).", "RPBE bands of a bulk crystal, in VASP (2 atoms): 310 s on 16 vCPUs (AMD EPYC).", "PBEsol bands with spin–orbit coupling of a bulk crystal, in VASP (2 atoms): 1,563 s on 16 vCPUs (AMD EPYC).", "PBEsol relaxation of a film, in VASP, 9 runs (9 to 19 atoms): 82 to 3,968 s each on 16 vCPUs (AMD EPYC, Intel Xeon).", "r²SCAN relaxation of a film, in VASP, 2 runs (9 to 19 atoms): 283 to 1,200 s each on 16 vCPUs (AMD EPYC).", "r²SCAN single point of a film, in VASP, 5 runs (9 to 19 atoms): 156 to 1,547 s each on 16 vCPUs (AMD EPYC, Intel Xeon).", "r²SCAN bands of a film, in VASP, 2 runs (9 to 19 atoms): 975 to 9,905 s each on 16 vCPUs (Intel Xeon).", "r²SCAN single point of a bulk crystal, in VASP, 2 runs (1 to 2 atoms): 15 to 33 s each on 16 vCPUs (AMD EPYC, Intel Xeon).", "PBEsol bands of a film, in VASP, 2 runs (9 to 19 atoms): 546 to 1,637 s each on 16 vCPUs (AMD EPYC, Intel Xeon).", "PBEsol single point of a bulk crystal, in VASP, 2 runs (1 to 2 atoms): 16 to 19 s each on 16 vCPUs (AMD EPYC, Intel Xeon).", "RPBE bands of a film, in VASP, 2 runs (9 to 19 atoms): 549 to 1,966 s each on 16 vCPUs (Intel Xeon).", "RPBE single point of a bulk crystal, in VASP, 2 runs (1 to 2 atoms): 11 to 18 s each on 16 vCPUs (AMD EPYC, Intel Xeon).", "PBEsol bands with spin–orbit coupling of a film, in VASP, 2 runs (9 to 19 atoms): 3,380 to 6,326 s each on 16 vCPUs (AMD EPYC).", "r²SCAN relaxation of a molecule, in VASP, 2 runs (2 atoms): 21 to 35 s each on 16 vCPUs (AMD EPYC).", "r²SCAN single point of a molecule, in VASP (2 atoms): 20 s on 16 vCPUs (AMD EPYC).", "PBEsol single point of a film, in VASP (9 atoms): 171 s on 16 vCPUs (Intel Xeon).", "PBEsol relaxation of a molecule, in VASP, 2 runs (2 atoms): 8 to 25 s each on 16 vCPUs (AMD EPYC, Intel Xeon).", "PBEsol single point of a molecule, in VASP (2 atoms): 11 s on 16 vCPUs (AMD EPYC).", "RPBE single point of a film, in VASP (9 atoms): 143 s on 16 vCPUs (AMD EPYC).", "RPBE relaxation of a molecule, in VASP, 2 runs (2 atoms): 7 to 18 s each on 16 vCPUs (AMD EPYC, Intel Xeon).", "RPBE single point of a molecule, in VASP (2 atoms): 19 s on 16 vCPUs (AMD EPYC)."]}